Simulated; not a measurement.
{"formula": "CaCo3Ga2", "space_group": "P6/mmm", "property": "magnetocrystalline anisotropy and orbital moments", "method": {"name": "r²SCAN with spin–orbit coupling, in the projected form, by second variation, summed by tetrahedra, without the spins' canting", "program": "dft", "known_error": "On 20 ferromagnetic metals in our tests, given their measured structures and orders, it had the measured easy direction for 16 and the anisotropy constant within a factor of two for 10, but another order can reverse its sign. r²SCAN has no unique form for spins that can tilt. On 60 random magnets with small cells, in the DFT code but with smearing, older PAW data and coarser k-meshes, the spin–orbit part in its multicollinear form, which we trust less, differed from the projected form's by a median of 21%, and had the other sign for 6."}, "notes": ["The anisotropy is for 0 K, and includes the dipolar energy. We haven't tested the orbital moments against measurements.", "The remaining notes are on the crystal's structure and ground state.", "r²SCAN puts the magnetic metals Cr, Fe and Co too low in energy beside many of their compounds, so one that has been made can seem unstable, most of all where that element is among its competing phases.", "r²SCAN can give a metal moments that are too large, or that the real one lacks, and can choose the wrong order."], "structure": {"cell": {"a": 5.087, "c": 4.054}, "sites": [["Ca", "1a", 0, 0, 0], ["Co", "3g", 0.5, 0, 0.5], ["Ga", "2c", "1/3", "2/3", 0]], "relaxed_in": "r²SCAN", "starting_structure": "a calculated one from the Alexandria database"}, "values": {"anisotropy_constant_MJ_per_m3": 0.3, "anisotropy_energy_meV_per_magnetic_atom": 0.057, "easy_axis": "c", "direction_is_clear_of_the_k_point_error": true, "orbital_moments_μB": {"spins along c": {"Co": 0.089}, "spins along a": {"Co": 0.074}}}, "ground_state": {"method": "r²SCAN", "program": "dft", "energy_above_hull_meV_per_atom": 123, "magnetic_order": "antiferromagnetic"}, "notes_on_the_results": {"notes": ["In the calculated order, spins are parallel out to 2.54 Å, and opposed in all of the Co–Co pairs at 4.05 Å and in none at 4.41 Å. The real crystal's pattern can be another.", "Spin–orbit coupling is added to the collinear state by second variation. In r²SCAN the spin moments within atomic spheres are Co ±1.69 μB.", "The easy axis is c. Spins at right angles to it, along a, cost 0.057 meV per magnetic atom more, so K = 0.302 MJ/m³, to within about 0.031 from the k-points and how they are summed.", "In meV per magnetic atom, the energy along a less that along c is made of +0.093 from spin–orbit coupling in second variation with smearing, +0.012 from removing the smearing and −0.048 from the dipolar fields between the atoms (without a sample's shape). Half the change in each element's spin–orbit energy is Ca −0.003, Co +0.155, Ga −0.060. That splits what two elements cause together equally between them, and would add up to the first part if second order were exact.", "Orbital moments are means over a site's atoms, projected on orthogonalised (Löwdin) atomic orbitals, in second variation, and positive where parallel to the atom's spin.", "The dipolar part is summed over the spin density of the run without spin–orbit coupling. It leaves out each atom's field on itself, taking an atom to be all the points that lie nearest to it. With touching spheres as the atoms, it would be −0.047 meV per magnetic atom, in place of −0.048.", "In its projected form, r²SCAN sees the spin density only along the direction that is being tested, so a tilt of the spins away from that direction has no exchange field. Symmetry lets the spins cant when they lie along some of these directions. The projected form leaves out the energy of that canting, which can exceed the whole anisotropy, and reverse its sign.", "The finest k-mesh has 2,560 points. The directions' energies are summed on it by tetrahedra, which have no smearing but converge more slowly with the k-mesh. The density, the spin and orbital moments and the elements' shares have a Gaussian smearing of 0.1 eV. The PAW data and the cutoff, of 561 eV, are the defaults of the DFT code."]}, "run_times": {"this_property": ["r²SCAN single point (12 atoms, 320 k-points, spin-polarised): 31 s on 4 vCPUs (Intel Xeon).", "NumPy and SciPy, dipolar sum over the spin density: 7 s on 4 vCPUs (Intel Xeon).", "r²SCAN single point with force-theorem magnetic anisotropy, continued from the converged state (12 atoms, 320 k-points, 2,560-point k-mesh for the non-self-consistent bands, spin-polarised): 5.0 min on 4 vCPUs (Intel Xeon).", "Together these used 22 vCPU-minutes."]}}